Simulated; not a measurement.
{"material": "Ni(111) on OsO₂(101) (rutile structure)", "family": "metal films on metallic oxides", "design": {"metal": "Ni(111)", "substrate": "OsO2(101)"}, "interface": "Ni(111) on OsO₂(101) (rutile structure)", "metal_structure": "fcc", "model": "A clean film on a clean face, at 0 K. It is strained to a common cell with at least six of its atoms to a layer, and never to a smaller one or a multiple of that, even where the two lattices match, so it usually meets the face at many different sites. The work of adhesion is the work to part them, or twice the metal's surface energy if that is less. The contact angle follows from it by the Young–Dupré equation.", "method": "r²SCAN+rVV10 with PAW at 450 eV, in the DFT code. The learned potential PET-MAD searched for the face's reconstruction and the film's placing, and DFT relaxed the lowest that it found, with the ceramic's lower half held and the film's outer layers rigid. There is no dipole correction. Each material's crystal and surface energy, and an insulator's band edges, were calculated once beforehand, and aren't among this design's timed runs.", "check_against_measurements": {"summary": "No measurement of wetting was found for these crystals, so the values are unchecked. On insulating oxides and halides, the same method's changes were 0.73 J/m² off, against 0.84 for predicting none.", "properties": {}}, "known_limit": "There is no Hubbard U, and no spin unless the metal is a magnet, so the oxide's metal ions at the cut face may be poorly described.", "warnings": ["The pair was screened for reactions by a potential with no spin, which can miss this metal's."], "work_of_adhesion_J_per_m2": 2.59, "work_to_part_J_per_m2": 2.59, "work_to_part_before_sides_relax_J_per_m2": 3.28, "work_to_part_by_PET_MAD_J_per_m2": 2.29, "given_back_as_sides_relax_J_per_m2": {"film": 0.14, "ceramic": 0.55}, "contact_angle_degrees": 87, "metal_surface_energy_J_per_m2": 2.47, "ceramic_surface_energy_mean_of_both_faces_J_per_m2": 1.96, "first_layer_above_highest_ceramic_atom_angstrom": 1.52, "first_layer_to_nearest_ceramic_atom": {"Ni–O": {"least_angstrom": 1.83, "mean_angstrom": 2.24, "film_atoms": 14, "film_atoms_near_the_least": 9, "near_means_within_angstrom": 0.35}, "Ni–Os": {"least_angstrom": 2.46, "mean_angstrom": 2.67, "film_atoms": 14, "film_atoms_near_the_least": 11, "near_means_within_angstrom": 0.35}}, "in_the_top_angstrom_of_a_cell_of_the_bare_face": "2 O and 2 Os", "area_angstrom2": 73.2, "film_principal_strains": [0.0489, -0.0422], "angle_as_laid_between_film_shortest_in_plane_bond_and_face_shortest_repeat_degrees": 27.8, "k_mesh": [6, 2, 1], "crystals": ["OsO₂ is indexed in P42/mnm, with a = 4.453 Å, c = 3.190 Å, as DFT relaxed it. It started from the Crystallography Open Database's entry 9007542, which PET-MAD relaxed first."], "structure_relaxed_by_PET_MAD": {"cell_angstrom": [[0.0, 4.453, 0.0], [-16.434, 0.0, 0.0], [0.0, 0.0, 27.769]], "elements": ["O", "O", "O", "O", "O", "O", "Os", "Os", "Os", "Os", "Os", "Os", "O", "O", "O", "O", "O", "O", "O", "O", "O", "O", "O", "O", "Os", "Os", "Os", "Os", "Os", "Os", "O", "O", "O", "O", "O", "O", "O", "O", "O", "O", "O", "O", "Os", "Os", "Os", "Os", "Os", "Os", "O", "O", "O", "O", "O", "O", "O", "O", "O", "O", "O", "O", "Os", "Os", "Os", "Os", "Os", "Os", "O", "O", "O", "O", "O", "O", "Ni", "Ni", "Ni", "Ni", "Ni", "Ni", "Ni", "Ni", "Ni", "Ni", "Ni", "Ni", "Ni", "Ni", "Ni", "Ni", "Ni", "Ni", "Ni", "Ni", "Ni", "Ni", "Ni", "Ni", "Ni", "Ni", "Ni", "Ni", "Ni", "Ni", "Ni", "Ni", "Ni", "Ni", "Ni", "Ni", "Ni", "Ni", "Ni", "Ni", "Ni", "Ni", "Ni", "Ni", "Ni", "Ni", "Ni", "Ni", "Ni", "Ni", "Ni", "Ni", "Ni", "Ni", "Ni", "Ni"], "positions_angstrom": [[-4.858, 3.128, 5.5], [-10.336, 3.128, 5.5], [-15.814, 3.128, 5.5], [-2.119, 3.552, 5.5], [-7.597, 3.552, 5.5], [-13.075, 3.552, 5.5], [-3.634, 4.35, 6.219], [-9.112, 4.35, 6.219], [-14.59, 4.35, 6.219], [-0.895, 2.33, 6.219], [-6.373, 2.33, 6.219], [-11.851, 2.33, 6.219], [-2.558, 1.344, 7.008], [-8.036, 1.344, 7.008], [-13.515, 1.344, 7.008], [-5.298, 0.883, 7.008], [-10.776, 0.883, 7.008], [-16.254, 0.883, 7.008], [-1.22, 3.073, 8.004], [-6.698, 3.073, 8.004], [-12.176, 3.073, 8.004], [-3.959, 3.607, 8.004], [-9.437, 3.607, 8.004], [-14.915, 3.607, 8.004], [-0.093, 0.011, 8.779], [-5.571, 0.011, 8.779], [-11.049, 0.011, 8.779], [-2.832, 2.216, 8.779], [-8.31, 2.216, 8.779], [-13.788, 2.216, 8.779], [-4.458, 1.373, 9.588], [-9.936, 1.373, 9.588], [-15.414, 1.373, 9.588], [-1.719, 0.854, 9.588], [-7.197, 0.854, 9.588], [-12.675, 0.854, 9.588], [-3.031, 3.075, 10.59], [-8.5, 3.069, 10.58], [-13.987, 3.082, 10.579], [-0.303, 3.612, 10.581], [-5.764, 3.603, 10.581], [-11.248, 3.607, 10.572], [-1.92, 4.467, 11.402], [-7.384, 4.456, 11.386], [-12.862, 4.467, 11.378], [-4.65, 2.218, 11.396], [-10.127, 2.221, 11.372], [-15.611, 2.239, 11.386], [-0.788, 1.409, 12.156], [-6.291, 1.412, 12.139], [-11.758, 1.413, 12.105], [-3.538, 0.831, 12.21], [-9.024, 0.808, 12.126], [-14.48, 0.846, 12.154], [-4.832, 3.046, 13.187], [-10.296, 3.067, 13.145], [-15.793, 3.112, 13.163], [-2.104, 3.616, 13.194], [-7.555, 3.632, 13.19], [-13.022, 3.662, 13.188], [-3.73, -0.091, 14.092], [-9.204, -0.026, 14.006], [-14.654, 0.013, 14.011], [-0.973, 2.301, 14.033], [-6.448, 2.268, 14.048], [-11.911, 2.299, 14.016], [-2.499, 1.329, 14.8], [-8.094, 1.417, 14.578], [-13.566, 1.512, 14.693], [-5.377, 0.791, 14.581], [-10.785, 0.867, 14.539], [-16.215, 0.904, 14.593], [-11.948, 7.486, 16.335], [-10.824, 5.267, 16.351], [-14.285, 7.363, 16.023], [-13.184, 5.165, 16.341], [-16.67, 7.382, 16.313], [-15.565, 5.095, 16.306], [-19.032, 7.381, 15.981], [-17.898, 5.091, 16.34], [-21.394, 7.466, 16.177], [-20.191, 5.131, 16.452], [-23.718, 7.528, 16.301], [-22.478, 5.222, 16.302], [-26.06, 7.566, 16.253], [-24.859, 5.302, 16.29], [-11.998, 4.425, 18.322], [-10.806, 6.656, 18.307], [-14.352, 4.32, 18.253], [-13.165, 6.624, 18.281], [-16.696, 4.358, 18.309], [-15.497, 6.573, 18.263], [-19.029, 4.315, 18.317], [-17.872, 6.59, 18.271], [-21.391, 4.366, 18.319], [-20.213, 6.627, 18.258], [-23.727, 4.432, 18.294], [-22.555, 6.633, 18.274], [-26.067, 4.428, 18.291], [-24.903, 6.661, 18.288], [-11.99, 5.791, 20.268], [-10.817, 3.564, 20.268], [-14.338, 5.791, 20.268], [-13.164, 3.564, 20.268], [-16.686, 5.791, 20.268], [-15.512, 3.564, 20.268], [-19.034, 5.791, 20.268], [-17.86, 3.564, 20.268], [-21.381, 5.791, 20.268], [-20.208, 3.564, 20.268], [-23.729, 5.791, 20.268], [-22.555, 3.564, 20.268], [-26.077, 5.791, 20.268], [-24.903, 3.564, 20.268], [-11.991, 7.275, 22.269], [-10.817, 5.048, 22.269], [-14.338, 7.275, 22.269], [-13.164, 5.048, 22.269], [-16.686, 7.275, 22.269], [-15.512, 5.048, 22.269], [-19.034, 7.275, 22.269], [-17.86, 5.048, 22.269], [-21.382, 7.275, 22.269], [-20.208, 5.048, 22.269], [-23.729, 7.275, 22.269], [-22.555, 5.048, 22.269], [-26.077, 7.275, 22.269], [-24.903, 5.048, 22.269]]}, "structure_relaxed_by_DFT": {"cell_angstrom": [[0.0, 4.453, 0.0], [-16.434, 0.0, 0.0], [0.0, 0.0, 27.769]], "elements": ["O", "O", "O", "O", "O", "O", "Os", "Os", "Os", "Os", "Os", "Os", "O", "O", "O", "O", "O", "O", "O", "O", "O", "O", "O", "O", "Os", "Os", "Os", "Os", "Os", "Os", "O", "O", "O", "O", "O", "O", "O", "O", "O", "O", "O", "O", "Os", "Os", "Os", "Os", "Os", "Os", "O", "O", "O", "O", "O", "O", "O", "O", "O", "O", "O", "O", "Os", "Os", "Os", "Os", "Os", "Os", "O", "O", "O", "O", "O", "O", "Ni", "Ni", "Ni", "Ni", "Ni", "Ni", "Ni", "Ni", "Ni", "Ni", "Ni", "Ni", "Ni", "Ni", "Ni", "Ni", "Ni", "Ni", "Ni", "Ni", "Ni", "Ni", "Ni", "Ni", "Ni", "Ni", "Ni", "Ni", "Ni", "Ni", "Ni", "Ni", "Ni", "Ni", "Ni", "Ni", "Ni", "Ni", "Ni", "Ni", "Ni", "Ni", "Ni", "Ni", "Ni", "Ni", "Ni", "Ni", "Ni", "Ni", "Ni", "Ni", "Ni", "Ni", "Ni", "Ni"], "positions_angstrom": [[-4.858, 3.128, 5.5], [-10.336, 3.128, 5.5], [-15.814, 3.128, 5.5], [-2.119, 3.552, 5.5], [-7.597, 3.552, 5.5], [-13.075, 3.552, 5.5], [-3.634, 4.35, 6.219], [-9.112, 4.35, 6.219], [-14.59, 4.35, 6.219], [-0.895, 2.33, 6.219], [-6.373, 2.33, 6.219], [-11.851, 2.33, 6.219], [-2.558, 1.344, 7.008], [-8.036, 1.344, 7.008], [-13.515, 1.344, 7.008], [-5.298, 0.883, 7.008], [-10.776, 0.883, 7.008], [-16.254, 0.883, 7.008], [-1.22, 3.073, 8.004], [-6.698, 3.073, 8.004], [-12.176, 3.073, 8.004], [-3.959, 3.607, 8.004], [-9.437, 3.607, 8.004], [-14.915, 3.607, 8.004], [-0.093, 0.011, 8.779], [-5.571, 0.011, 8.779], [-11.049, 0.011, 8.779], [-2.832, 2.216, 8.779], [-8.31, 2.216, 8.779], [-13.788, 2.216, 8.779], [-4.458, 1.373, 9.588], [-9.936, 1.373, 9.588], [-15.414, 1.373, 9.588], [-1.719, 0.854, 9.588], [-7.197, 0.854, 9.588], [-12.675, 0.854, 9.588], [-3.048, 3.068, 10.596], [-8.518, 3.063, 10.586], [-14.006, 3.076, 10.585], [-0.316, 3.611, 10.589], [-5.781, 3.605, 10.587], [-11.263, 3.61, 10.58], [-1.946, 4.456, 11.404], [-7.415, 4.447, 11.387], [-12.892, 4.462, 11.381], [-4.678, 2.215, 11.395], [-10.16, 2.22, 11.374], [-15.638, 2.23, 11.392], [-0.831, 1.397, 12.157], [-6.334, 1.404, 12.126], [-11.802, 1.412, 12.119], [-3.579, 0.826, 12.187], [-9.067, 0.8, 12.119], [-14.525, 0.837, 12.145], [-4.901, 3.023, 13.192], [-10.377, 3.059, 13.151], [-15.861, 3.086, 13.181], [-2.168, 3.611, 13.206], [-7.628, 3.627, 13.201], [-13.095, 3.659, 13.196], [-3.805, -0.092, 14.074], [-9.297, -0.034, 13.999], [-14.731, -0.006, 14.012], [-1.031, 2.289, 14.05], [-6.523, 2.252, 14.045], [-11.997, 2.305, 14.03], [-2.6, 1.328, 14.791], [-8.162, 1.384, 14.592], [-13.662, 1.503, 14.697], [-5.436, 0.784, 14.581], [-10.861, 0.873, 14.538], [-16.288, 0.887, 14.617], [-11.983, 7.483, 16.385], [-10.857, 5.246, 16.371], [-14.331, 7.378, 16.081], [-13.218, 5.148, 16.349], [-16.708, 7.426, 16.346], [-15.606, 5.135, 16.355], [-19.094, 7.408, 16.05], [-17.922, 5.128, 16.35], [-21.442, 7.501, 16.249], [-20.24, 5.154, 16.475], [-23.765, 7.517, 16.344], [-22.533, 5.246, 16.329], [-26.1, 7.525, 16.292], [-24.896, 5.261, 16.327], [-12.014, 4.417, 18.353], [-10.822, 6.64, 18.336], [-14.364, 4.323, 18.293], [-13.173, 6.609, 18.308], [-16.71, 4.394, 18.347], [-15.508, 6.598, 18.304], [-19.037, 4.337, 18.338], [-17.88, 6.604, 18.289], [-21.397, 4.399, 18.36], [-20.223, 6.66, 18.295], [-23.739, 4.42, 18.332], [-22.575, 6.648, 18.305], [-26.085, 4.402, 18.323], [-24.924, 6.64, 18.325], [-11.993, 5.808, 20.313], [-10.819, 3.581, 20.313], [-14.341, 5.808, 20.313], [-13.167, 3.581, 20.313], [-16.688, 5.808, 20.313], [-15.515, 3.581, 20.313], [-19.036, 5.808, 20.313], [-17.862, 3.581, 20.313], [-21.384, 5.808, 20.313], [-20.21, 3.581, 20.313], [-23.732, 5.808, 20.313], [-22.558, 3.581, 20.313], [-26.079, 5.808, 20.313], [-24.906, 3.581, 20.313], [-11.993, 7.292, 22.314], [-10.819, 5.066, 22.314], [-14.341, 7.292, 22.314], [-13.167, 5.066, 22.314], [-16.688, 7.292, 22.314], [-15.515, 5.066, 22.314], [-19.036, 7.292, 22.314], [-17.862, 5.066, 22.314], [-21.384, 7.292, 22.314], [-20.21, 5.066, 22.314], [-23.732, 7.292, 22.314], [-22.558, 5.066, 22.314], [-26.079, 7.292, 22.314], [-24.906, 5.066, 22.314]]}, "run_times": ["search of a film's placings with PET-MAD (128 atoms): 125 s on 16 vCPUs (AMD EPYC).", "r²SCAN+rVV10 relaxation of a slab (128 atoms): 826 s on 60 vCPUs (Intel Xeon).", "r²SCAN+rVV10 relaxation of a slab, 4 runs (56 to 72 atoms): 82 to 694 s each on 16 vCPUs (AMD EPYC).", "r²SCAN+rVV10 relaxation of a slab (72 atoms): 3,130 s on 16 vCPUs (AMD EPYC)."]}